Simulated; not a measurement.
{"formula": "C16H17NO5", "space_group": "P-1", "property": "band gap", "method": {"name": "HSE06, without phonons or spin–orbit coupling, but for the values that name the coupling", "program": "dft", "known_error": ""}, "notes": ["Coordinates of k are in the reciprocal axes of the conventional cell."], "values": {"band_gap_eV": 3.53, "gap_type": "direct", "valence_top_at": "Γ", "conduction_bottom_at": "Γ", "least_direct_gap_eV": 3.53, "band_gap_with_spin_orbit_eV": 3.53}, "structure": {"cell": {"a": 3.802, "b": 9.329, "c": 19.403, "alpha": 89.72, "beta": 80.72, "gamma": 88.41}, "sites": [["C", "2i", 0.0472, 0.3891, 0.1659], ["C", "2i", 0.0134, 0.6016, 0.9023], ["C", "2i", 0.0175, 0.7385, 0.7976], ["C", "2i", 0.1445, 0.7189, 0.9337], ["C", "2i", 0.1433, 0.8562, 0.8282], ["C", "2i", 0.2076, 0.1802, 0.5144], ["C", "2i", 0.2118, 0.3286, 0.5162], ["C", "2i", 0.2104, 0.8463, 0.8965], ["C", "2i", 0.3065, 0.1025, 0.5695], ["C", "2i", 0.3274, 0.8155, 0.0358], ["C", "2i", 0.3151, 0.3955, 0.573], ["C", "2i", 0.3598, 0.7657, 0.1086], ["C", "2i", 0.455, 0.5857, 0.3175], ["C", "2i", 0.4644, 0.9388, 0.3216], ["C", "2i", 0.4189, 0.1672, 0.6267], ["C", "2i", 0.4234, 0.3192, 0.6285], ["H", "2i", 0.0411, 0.4955, 0.0674], ["H", "2i", 0.148, 0.4799, 0.1907], ["H", "2i", 0.1702, 0.3442, 0.289], ["H", "2i", 0.2175, 0.1667, 0.2843], ["H", "2i", 0.1319, 0.1254, 0.4701], ["H", "2i", 0.1004, 0.7384, 0.1378], ["H", "2i", 0.1381, 0.3916, 0.4735], ["H", "2i", 0.1842, 0.7614, 0.6918], ["H", "2i", 0.1418, 0.908, 0.037], ["H", "2i", 0.1922, 0.9553, 0.7993], ["H", "2i", 0.3502, 0.7613, 0.264], ["H", "2i", 0.3056, 0.9867, 0.5692], ["H", "2i", 0.32, 0.9369, 0.9194], ["H", "2i", 0.3201, 0.5112, 0.5755], ["H", "2i", 0.4146, 0.1534, 0.9933], ["H", "2i", 0.4655, 0.8503, 0.1373], ["H", "2i", 0.5375, 0.6714, 0.1068], ["O", "2i", 0.1971, 0.6989, 0.0007], ["O", "2i", 0.3505, 0.641, 0.263], ["O", "2i", 0.3479, 0.8957, 0.2675], ["O", "2i", 0.4535, 0.454, 0.327], ["O", "2i", 0.481, 0.0697, 0.3342], ["N", "2i", -0.0486, 0.7473, 0.7256]], "relaxed_in": "r²SCAN+rVV10", "starting_structure": "a measured one from the Crystallography Open Database"}, "ground_state": {"method": "r²SCAN+rVV10", "program": "dft", "energy_above_hull_meV_per_atom": 167, "band_gap_eV": 2.72, "magnetic_order": "none"}, "notes_on_the_results": {"notes": ["The conduction bands are as low at the zone-boundary point k = (0, 0, 0.5), to within 0.01 eV.", "Spin–orbit coupling doesn't change the gap in r²SCAN on this structure, and so is taken not to change HSE06's.", "The remaining notes are on the crystal's structure and ground state.", "Its volume ends 7% smaller than in the measured structure from which it began. The calculation leaves out thermal and zero-point expansion."]}, "run_times": {"this_property": ["HSE06 single point with band energies (78 atoms, 18 k-points, bands at 6 k-points): 95 s on 32 vCPUs (Intel Xeon).", "r²SCAN single point, 2 runs (78 atoms): 13 s (16 k-points) and 39 s (56 k-points) on 16 vCPUs (Intel Xeon).", "r²SCAN single point with band energies, 2 runs (78 atoms, 16 k-points): 15 s (bands at 14 k-points) and 35 s (bands at 60 k-points) on 16 vCPUs (Intel Xeon).", "r²SCAN+SOC single point with band energies (78 atoms, 16 k-points, with a search for the band edges over many further k-points): 44 s on 16 vCPUs (Intel Xeon).", "Together these used 90 vCPU-minutes.", "Of these, the runs added for a study of the band edges with spin–orbit coupling (methods run: r²SCAN, r²SCAN+SOC) used 39 vCPU-minutes.", "A calculation may also rest on runs that weren't added for it."]}}